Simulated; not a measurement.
{"series": "The ions of MH(CO)2, in the gas", "what_changes": "the central atom, M", "about": "These values are gathered from the members' own records, and the series may have further members that aren't given here. A pair of members is compared in the methods that have both. The methods disagree on it if two put it in opposite orders, each by more than any stated margin, and it's otherwise too close to tell if one is within that margin. Signs are counted likewise. A percentage is null where the mean size is within the margin. Agreement between methods doesn't show that they're right.", "quantities": [{"quantity": "the vertical ionisation energy, in eV", "methods_and_checks": ["Single points in PySCF, in a triple-zeta basis with diffuse functions (quadruple zeta for CCSD(T)), on ωB97X-D3(BJ) structures, with a shared spin–orbit shift and, unless the value is vertical, zero-point energy. A member may never have been made. The check that follows covers only the members that are marked as within it. On 24 measured vertical ionisation energies of transition metals' compounds (d⁰ and d¹⁰ halides and oxides, metallocenes and two carbonyls), ωB97M-V is off by a mean of 0.22 eV (2.3%), which passes the limit of 5% that was set beforehand, as do its trends."], "members": [{"member": "MoH(CO)2", "ωB97M-V": 7.75, "PBE0-D3(BJ)": 7.89, "r²SCAN-D4": 7.93, "B2GP-PLYP-D3(BJ)": 8.0, "CCSD(T)": 7.9}, {"member": "MnH(CO)2", "note": "The methods disagree on the spin of MnH(CO)2: the triplet is lower in r²SCAN-D4 and B2GP-PLYP-D3(BJ), by up to 0.12 eV. The relaxed MnH(CO)2 is taken as the quintet in every method. In the reference determinant of B2GP-PLYP-D3(BJ), MnH(CO)2 is a mixture of spins (⟨S²⟩ is 6.59, against 6.00 for a pure quintet), which makes B2GP-PLYP-D3(BJ) less sure.", "ωB97M-V": 7.19, "PBE0-D3(BJ)": 7.34, "r²SCAN-D4": 7.5, "B2GP-PLYP-D3(BJ)": 6.89, "CCSD(T)": 6.9}, {"member": "FeH(CO)2", "note": "The methods disagree on the spin of FeH(CO)2: the doublet is lower in r²SCAN-D4 and B2GP-PLYP-D3(BJ), by up to 0.33 eV. The relaxed FeH(CO)2 is taken as the quartet in every method. In the reference determinant of B2GP-PLYP-D3(BJ), FeH(CO)2 is a mixture of spins (⟨S²⟩ is 4.09, against 3.75 for a pure quartet), which makes B2GP-PLYP-D3(BJ) less sure.", "ωB97M-V": 7.89, "PBE0-D3(BJ)": 8.01, "r²SCAN-D4": 8.23, "B2GP-PLYP-D3(BJ)": 7.89, "CCSD(T)": 7.81}, {"member": "RuH(CO)2", "ωB97M-V": 8.12, "PBE0-D3(BJ)": 8.23, "r²SCAN-D4": 8.38, "B2GP-PLYP-D3(BJ)": 8.31, "CCSD(T)": 8.17}, {"member": "CoH(CO)2", "note": "In ωB97M-V, CoH(CO)2⁺ at the neutral's structure is a mixture of spins (⟨S²⟩ is 1.15, against 0.75 for a pure doublet), and no energy is corrected for that.", "ωB97M-V": 8.44, "PBE0-D3(BJ)": 8.6, "r²SCAN-D4": 8.76, "B2GP-PLYP-D3(BJ)": 8.64, "CCSD(T)": 8.57}, {"member": "RhH(CO)2", "ωB97M-V": 8.15, "PBE0-D3(BJ)": 8.26, "r²SCAN-D4": 8.38, "B2GP-PLYP-D3(BJ)": 8.43, "CCSD(T)": 8.3}, {"member": "IrH(CO)2", "ωB97M-V": 8.36, "PBE0-D3(BJ)": 8.54, "r²SCAN-D4": 8.65, "B2GP-PLYP-D3(BJ)": 8.69, "CCSD(T)": 8.6}], "agreement": {"margin": 0.05, "all methods": {"on_each_member's_sign": {"agree": 7, "disagree": 0}, "on_each_pair's_order": {"agree": 18, "disagree": 1, "too_close_to_tell": 2}}, "PBE0-D3(BJ) against ωB97M-V": {"on_each_member's_sign": {"agree": 7, "disagree": 0}, "on_each_pair's_order": {"agree": 20, "disagree": 0, "too_close_to_tell": 1}, "mean_difference": 0.139, "mean_absolute_difference_as_percent_of_the_mean_size": 1.7, "mean_absolute_difference_in_changes_between_members_as_percent_of_their_mean_size": 6.5}, "r²SCAN-D4 against ωB97M-V": {"on_each_member's_sign": {"agree": 7, "disagree": 0}, "on_each_pair's_order": {"agree": 20, "disagree": 0, "too_close_to_tell": 1}, "mean_difference": 0.276, "mean_absolute_difference_as_percent_of_the_mean_size": 3.5, "mean_absolute_difference_in_changes_between_members_as_percent_of_their_mean_size": 13.6}, "B2GP-PLYP-D3(BJ) against ωB97M-V": {"on_each_member's_sign": {"agree": 7, "disagree": 0}, "on_each_pair's_order": {"agree": 18, "disagree": 1, "too_close_to_tell": 2}, "mean_difference": 0.136, "mean_absolute_difference_as_percent_of_the_mean_size": 2.8, "mean_absolute_difference_in_changes_between_members_as_percent_of_their_mean_size": 48.0}, "CCSD(T) against ωB97M-V": {"on_each_member's_sign": {"agree": 7, "disagree": 0}, "on_each_pair's_order": {"agree": 18, "disagree": 1, "too_close_to_tell": 2}, "mean_difference": 0.05, "mean_absolute_difference_as_percent_of_the_mean_size": 1.9, "mean_absolute_difference_in_changes_between_members_as_percent_of_their_mean_size": 41.1}}}, {"quantity": "the adiabatic ionisation energy, in eV", "methods_and_checks": ["Single points in PySCF, in a triple-zeta basis with diffuse functions (quadruple zeta for CCSD(T)), on ωB97X-D3(BJ) structures, with a shared spin–orbit shift and, unless the value is vertical, zero-point energy. A member may never have been made. Each ion has the lowest form that any start reached. Other isomers weren't searched for, and may lie lower. The check that follows covers only the members that are marked as within it. On 23 measured adiabatic ionisation energies of transition metals' compounds (small oxides, carbonyls, Cp compounds and three monofluorides), ωB97M-V is off by a mean of 0.22 eV (2.9%), which passes the limit of 5% that was set beforehand, as do its trends."], "members": [{"member": "MoH(CO)2", "note": "The quintet of MoH(CO)2⁺ lies too close to its triplet to be sure of its spin.", "ωB97M-V": 7.27, "PBE0-D3(BJ)": 7.51, "r²SCAN-D4": 7.65, "B2GP-PLYP-D3(BJ)": 7.63, "CCSD(T)": 7.51}, {"member": "MnH(CO)2", "note": "The methods disagree on the spin of MnH(CO)2: the triplet is lower in r²SCAN-D4 and B2GP-PLYP-D3(BJ), by up to 0.12 eV. The relaxed MnH(CO)2 is taken as the quintet in every method. In the reference determinant of B2GP-PLYP-D3(BJ), MnH(CO)2 is a mixture of spins (⟨S²⟩ is 6.59, against 6.00 for a pure quintet), which makes B2GP-PLYP-D3(BJ) less sure.", "ωB97M-V": 6.63, "PBE0-D3(BJ)": 6.89, "r²SCAN-D4": 7.23, "B2GP-PLYP-D3(BJ)": 6.35, "CCSD(T)": 6.45}, {"member": "FeH(CO)2", "note": "The methods disagree on the spin of FeH(CO)2: the doublet is lower in r²SCAN-D4 and B2GP-PLYP-D3(BJ), by up to 0.33 eV. The relaxed FeH(CO)2 is taken as the quartet in every method. In the reference determinant of B2GP-PLYP-D3(BJ), FeH(CO)2 is a mixture of spins (⟨S²⟩ is 4.09, against 3.75 for a pure quartet), which makes B2GP-PLYP-D3(BJ) less sure. Its own record has more doubts.", "ωB97M-V": 7.32, "PBE0-D3(BJ)": 7.45, "r²SCAN-D4": 7.54, "B2GP-PLYP-D3(BJ)": 7.17, "CCSD(T)": 7.27}, {"member": "RuH(CO)2", "ωB97M-V": 7.34, "PBE0-D3(BJ)": 7.43, "r²SCAN-D4": 7.46, "B2GP-PLYP-D3(BJ)": 7.41, "CCSD(T)": 7.33}, {"member": "CoH(CO)2", "note": "In the reference determinant of B2GP-PLYP-D3(BJ), CoH(CO)2⁺ is a mixture of spins (⟨S²⟩ is 0.93, against 0.75 for a pure doublet), which makes B2GP-PLYP-D3(BJ) less sure.", "ωB97M-V": 7.42, "PBE0-D3(BJ)": 7.61, "r²SCAN-D4": 7.79, "B2GP-PLYP-D3(BJ)": 7.65, "CCSD(T)": 7.39}, {"member": "RhH(CO)2", "ωB97M-V": 7.87, "PBE0-D3(BJ)": 8.07, "r²SCAN-D4": 8.26, "B2GP-PLYP-D3(BJ)": 8.25, "CCSD(T)": 8.09}, {"member": "IrH(CO)2", "ωB97M-V": 7.91, "PBE0-D3(BJ)": 8.18, "r²SCAN-D4": 8.36, "B2GP-PLYP-D3(BJ)": 8.33, "CCSD(T)": 8.19}], "agreement": {"margin": 0.05, "all methods": {"on_each_member's_sign": {"agree": 7, "disagree": 0}, "on_each_pair's_order": {"agree": 16, "disagree": 3, "too_close_to_tell": 2}}, "PBE0-D3(BJ) against ωB97M-V": {"on_each_member's_sign": {"agree": 7, "disagree": 0}, "on_each_pair's_order": {"agree": 17, "disagree": 1, "too_close_to_tell": 3}, "mean_difference": 0.197, "mean_absolute_difference_as_percent_of_the_mean_size": 2.7, "mean_absolute_difference_in_changes_between_members_as_percent_of_their_mean_size": 16.5}, "r²SCAN-D4 against ωB97M-V": {"on_each_member's_sign": {"agree": 7, "disagree": 0}, "on_each_pair's_order": {"agree": 17, "disagree": 1, "too_close_to_tell": 3}, "mean_difference": 0.361, "mean_absolute_difference_as_percent_of_the_mean_size": 4.9, "mean_absolute_difference_in_changes_between_members_as_percent_of_their_mean_size": 37.4}, "B2GP-PLYP-D3(BJ) against ωB97M-V": {"on_each_member's_sign": {"agree": 7, "disagree": 0}, "on_each_pair's_order": {"agree": 16, "disagree": 1, "too_close_to_tell": 4}, "mean_difference": 0.147, "mean_absolute_difference_as_percent_of_the_mean_size": 3.7, "mean_absolute_difference_in_changes_between_members_as_percent_of_their_mean_size": 67.1}, "CCSD(T) against ωB97M-V": {"on_each_member's_sign": {"agree": 7, "disagree": 0}, "on_each_pair's_order": {"agree": 16, "disagree": 2, "too_close_to_tell": 3}, "mean_difference": 0.0671, "mean_absolute_difference_as_percent_of_the_mean_size": 2.0, "mean_absolute_difference_in_changes_between_members_as_percent_of_their_mean_size": 43.0}}}, {"quantity": "the adiabatic electron affinity, in eV", "methods_and_checks": ["Single points in PySCF, in a triple-zeta basis with diffuse functions (quadruple zeta for CCSD(T)), on ωB97X-D3(BJ) structures, with a shared spin–orbit shift and, unless the value is vertical, zero-point energy. A member may never have been made. Each ion has the lowest form that any start reached. Other isomers weren't searched for, and may lie lower. The check that follows covers only the members that are marked as within it. On 36 measured adiabatic electron affinities of transition metals' compounds (mostly oxides and carbonyls, with only two halides), ωB97M-V is off by a mean of 0.20 eV (9.8%), which passes the limit of 12% that was set beforehand, as do its trends."], "members": [{"member": "MoH(CO)2", "note": "The methods disagree on the spin of MoH(CO)2⁻: the singlet is lower in B2GP-PLYP-D3(BJ), by up to 0.16 eV. The relaxed MoH(CO)2⁻ is taken as the triplet in every method.", "ωB97M-V": 1.52, "PBE0-D3(BJ)": 1.62, "r²SCAN-D4": 1.63, "B2GP-PLYP-D3(BJ)": 1.66, "CCSD(T)": 1.71}, {"member": "MnH(CO)2", "note": "The methods disagree on the spin of MnH(CO)2: the triplet is lower in r²SCAN-D4 and B2GP-PLYP-D3(BJ), by up to 0.12 eV. The relaxed MnH(CO)2 is taken as the quintet in every method. In the reference determinant of B2GP-PLYP-D3(BJ), MnH(CO)2 is a mixture of spins (⟨S²⟩ is 6.59, against 6.00 for a pure quintet), which makes B2GP-PLYP-D3(BJ) less sure. Its own record has more doubts.", "ωB97M-V": 1.24, "PBE0-D3(BJ)": 1.44, "r²SCAN-D4": 1.75, "B2GP-PLYP-D3(BJ)": 1.21, "CCSD(T)": 1.4}, {"member": "FeH(CO)2", "note": "The methods disagree on the spin of FeH(CO)2: the doublet is lower in r²SCAN-D4 and B2GP-PLYP-D3(BJ), by up to 0.33 eV. The relaxed FeH(CO)2 is taken as the quartet in every method. ωB97M-V is 0.38 eV from CCSD(T) for this value, so the main value is unsure. Its own record has more doubts.", "ωB97M-V": 1.48, "PBE0-D3(BJ)": 1.71, "r²SCAN-D4": 2.19, "B2GP-PLYP-D3(BJ)": 1.61, "CCSD(T)": 1.87}, {"member": "RuH(CO)2", "note": "ωB97M-V is 0.46 eV from CCSD(T) for this value, so the main value is unsure.", "ωB97M-V": 1.52, "PBE0-D3(BJ)": 1.67, "r²SCAN-D4": 1.84, "B2GP-PLYP-D3(BJ)": 2.2, "CCSD(T)": 1.98}, {"member": "CoH(CO)2", "note": "The double hybrid lies 0.71 eV outside the other functionals' range for this value. Either side may be wrong, as where one determinant describes a species badly. In B2GP-PLYP-D3(BJ) the vertical affinity is above the adiabatic one, by up to 0.28 eV in electronic energy, which a method's own lowest structures and states couldn't give. These are single points on ωB97X-D3(BJ)'s, so at least one of the two values is poor there. Its own record has more doubts.", "ωB97M-V": 1.17, "PBE0-D3(BJ)": 1.34, "r²SCAN-D4": 1.73, "B2GP-PLYP-D3(BJ)": 0.46, "CCSD(T)": 1.49}, {"member": "RhH(CO)2", "ωB97M-V": 1.08, "PBE0-D3(BJ)": 1.26, "r²SCAN-D4": 1.46, "B2GP-PLYP-D3(BJ)": 1.39, "CCSD(T)": 1.27}, {"member": "IrH(CO)2", "ωB97M-V": 1.59, "PBE0-D3(BJ)": 1.71, "r²SCAN-D4": 1.83, "B2GP-PLYP-D3(BJ)": 1.78, "CCSD(T)": 1.68}], "agreement": {"margin": 0.05, "all methods": {"on_each_member's_sign": {"agree": 7, "disagree": 0}, "on_each_pair's_order": {"agree": 10, "disagree": 8, "too_close_to_tell": 3}}, "PBE0-D3(BJ) against ωB97M-V": {"on_each_member's_sign": {"agree": 7, "disagree": 0}, "on_each_pair's_order": {"agree": 16, "disagree": 0, "too_close_to_tell": 5}, "mean_difference": 0.164, "mean_absolute_difference_as_percent_of_the_mean_size": 12.0, "mean_absolute_difference_in_changes_between_members_as_percent_of_their_mean_size": 23.1}, "r²SCAN-D4 against ωB97M-V": {"on_each_member's_sign": {"agree": 7, "disagree": 0}, "on_each_pair's_order": {"agree": 13, "disagree": 3, "too_close_to_tell": 5}, "mean_difference": 0.404, "mean_absolute_difference_as_percent_of_the_mean_size": 29.5, "mean_absolute_difference_in_changes_between_members_as_percent_of_their_mean_size": 104.8}, "B2GP-PLYP-D3(BJ) against ωB97M-V": {"on_each_member's_sign": {"agree": 7, "disagree": 0}, "on_each_pair's_order": {"agree": 15, "disagree": 3, "too_close_to_tell": 3}, "mean_difference": 0.101, "mean_absolute_difference_as_percent_of_the_mean_size": 22.8, "mean_absolute_difference_in_changes_between_members_as_percent_of_their_mean_size": 195.6}, "CCSD(T) against ωB97M-V": {"on_each_member's_sign": {"agree": 7, "disagree": 0}, "on_each_pair's_order": {"agree": 14, "disagree": 3, "too_close_to_tell": 4}, "mean_difference": 0.257, "mean_absolute_difference_as_percent_of_the_mean_size": 18.7, "mean_absolute_difference_in_changes_between_members_as_percent_of_their_mean_size": 67.7}}}, {"quantity": "the peak of the total cross section for ionisation by electrons, in Å²", "methods_and_checks": ["The binary-encounter-Bethe (BEB) model, on PySCF's Hartree–Fock orbitals with its threshold moved to DFT's ionisation energy, or on G₀W₀'s levels from ωB97X-D3(BJ). Both have core potentials beyond Ne. On 1 measured peak cross section of a transition metal's compound, BEB on Hartree–Fock's levels is off by 0.30 Å² (2.0%), but that is too few to judge."], "members": [{"member": "MoH(CO)2", "BEB on Hartree–Fock's levels": 11.6, "BEB on G₀W₀'s levels": 13.6}, {"member": "MnH(CO)2", "note": "The methods disagree on the spin of MnH(CO)2: the triplet is lower in r²SCAN-D4 and B2GP-PLYP-D3(BJ), by up to 0.12 eV. The relaxed MnH(CO)2 is taken as the quintet in every method. In the reference determinant of B2GP-PLYP-D3(BJ), MnH(CO)2 is a mixture of spins (⟨S²⟩ is 6.59, against 6.00 for a pure quintet), which makes B2GP-PLYP-D3(BJ) less sure.", "BEB on Hartree–Fock's levels": 8.7, "BEB on G₀W₀'s levels": 10.6}, {"member": "FeH(CO)2", "note": "Hartree–Fock's electronic state is only partly like DFT's, so the sum on its levels is rougher than usual. The methods disagree on the spin of FeH(CO)2: the doublet is lower in r²SCAN-D4 and B2GP-PLYP-D3(BJ), by up to 0.33 eV. The relaxed FeH(CO)2 is taken as the quartet in every method. Its own record has more doubts.", "BEB on Hartree–Fock's levels": 8.4, "BEB on G₀W₀'s levels": 10.5}, {"member": "RuH(CO)2", "BEB on Hartree–Fock's levels": 11.8, "BEB on G₀W₀'s levels": 13.5}, {"member": "CoH(CO)2", "BEB on Hartree–Fock's levels": 8.41, "BEB on G₀W₀'s levels": 10.3}, {"member": "RhH(CO)2", "BEB on Hartree–Fock's levels": 11.3, "BEB on G₀W₀'s levels": 13.4}, {"member": "IrH(CO)2", "BEB on Hartree–Fock's levels": 11.8, "BEB on G₀W₀'s levels": 13.8}], "agreement": {"BEB on G₀W₀'s levels against BEB on Hartree–Fock's levels": {"on_each_member's_sign": {"agree": 7, "disagree": 0}, "on_each_pair's_order": {"agree": 18, "disagree": 2, "too_close_to_tell": 1}, "mean_difference": 1.96, "mean_absolute_difference_as_percent_of_the_mean_size": 19.0, "mean_absolute_difference_in_changes_between_members_as_percent_of_their_mean_size": 8.7}}}, {"quantity": "the mean static electronic polarisability, in Å³", "methods_and_checks": ["ωB97M-V without its VV10 term, in PySCF, with all electrons in x2c-TZVPPall and diffuse functions. The polarisability is the electronic part alone, from the dipole in small static fields. The check that follows covers only the members that are marked as within it. On 16 measured polarisabilities (of hydrides, halides, three metallocenes and OsO4), ωB97M-V is off by a mean of 0.31 Å³ (3.6%), which passes the limit of 6% that was set beforehand, as do its trends."], "members": [{"member": "MoH(CO)2", "ωB97M-V": 11.1}, {"member": "MnH(CO)2", "note": "The methods disagree on the spin of MnH(CO)2: the triplet is lower in r²SCAN-D4 and B2GP-PLYP-D3(BJ), by up to 0.12 eV. The relaxed MnH(CO)2 is taken as the quintet in every method. In the reference determinant of B2GP-PLYP-D3(BJ), MnH(CO)2 is a mixture of spins (⟨S²⟩ is 6.59, against 6.00 for a pure quintet), which makes B2GP-PLYP-D3(BJ) less sure.", "ωB97M-V": 11.9}, {"member": "FeH(CO)2", "note": "The methods disagree on the spin of FeH(CO)2: the doublet is lower in r²SCAN-D4 and B2GP-PLYP-D3(BJ), by up to 0.33 eV. The relaxed FeH(CO)2 is taken as the quartet in every method. In the reference determinant of B2GP-PLYP-D3(BJ), FeH(CO)2 is a mixture of spins (⟨S²⟩ is 4.09, against 3.75 for a pure quartet), which makes B2GP-PLYP-D3(BJ) less sure.", "ωB97M-V": 10.6}, {"member": "RuH(CO)2", "ωB97M-V": 10.8}, {"member": "CoH(CO)2", "ωB97M-V": 9.35}, {"member": "RhH(CO)2", "ωB97M-V": 10.4}, {"member": "IrH(CO)2", "ωB97M-V": 11.0}]}]}